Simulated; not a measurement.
{"material": "amorphous La₀.₅Ti₀.₅O₁.₀₇N₀.₄₆ on GaN", "family": "amorphous insulators on GaN and silicon carbide", "design": {"channel": "GaN", "host": "La", "guest": "Ti", "share": 0.5, "nitrogen": 0.3}, "what": "one periodic stack of amorphous La₀.₅Ti₀.₅O₁.₀₇N₀.₄₆ and GaN(0001), with two interfaces", "formula": "Ga120La21Ti21H18N141O51", "method": "Quenched from the melt with the learned potential PET-MAD, and partly relaxed in r²SCAN with the channel's inner planes held. The barriers use this stack's line-up, HSE06 edges for the channel, and dielectric-dependent PBE0 edges for the vibrating glass. The channel is two mirrored halves, whose backs are capped with hydrogen and face each other across a gap.", "check_against_measurements": {"summary": "Barriers for holes were compared with 18 photoemission values from three groups, mostly of simple oxides on GaN. A change of insulator within one group's values was 0.63 eV off, against 1.03 eV for predicting no change, but among the metal oxides alone it was hardly better than predicting no change. Barriers for electrons failed the same check (1.6 eV off, no better than no change), and oxynitrides, the interface's own dipole and the other properties are unchecked.", "properties": {"barrier for holes": {"bar": "missed, with an error in a change of 0.63 eV, where 0.5 was allowed and predicting no change gives 1.03", "least_change_taken_as_resolved": "0.65 eV"}}, "failed": {"barrier for electrons": "an error in a change of 1.63 eV, against a bar of 0.50 and 1.60 for predicting no change"}}, "known_limit": "Against 12 measured cases on GaN and SiC, ten of this method's conduction edges were within about 0.8 eV, as often high as low. MgO's was about 3 eV too low, and that of an oxide of Al and Ti 1.5 eV too high. So a change in the barrier for electrons between insulators was no better than predicting none.", "caveats": ["By our own rule, a cell is partly crystallised if its cations' strongest Bragg peak is over half a perfect crystal's. Glassy ones have 0.15 to 0.4 of it, and some lie between.", "The hybrid's gaps of these glasses can miss those of real films by about 2 eV either way. Silica's is 9.9 eV against a measured 8.9 (Afanas'ev and Stesmans, 2000), and MgO's barriers on GaN are 2.3 eV for holes and 0.1 for electrons, against a measured 1.2 and 2.8 (Supardan and colleagues, 2019)."], "against_photoemission": "This very pair wasn't compared. In the check's La₂O₃ on GaN, the barrier for holes is 0.97 eV below one group's measured value. In the check's TiO₂ on GaN, the insulator's conduction edge over the channel's valence edge is 0.53 eV above one group's measured value, and the barrier for holes is 0.34 eV above one group's measured value. Nitrogen moves the valence edge, and this design may miss by another amount.", "quench_ps": 14.1, "partly_crystallised": false, "strongest_bragg_peak_of_the_cations": 0.211, "barriers_ev": {"electrons": 0.628, "holes": 0.033}, "r2scan_gap_at_one_k_point_ev": 1.767, "largest_force_left_ev_angstrom": 0.127, "structure_from_learned_potential": {"lattice_angstrom": [[9.567, 5.524, 0.0], [-9.567, 5.524, 0.0], [0.0, 0.0, 46.913]], "sites_fractional": [["Ga", 0.995, 0.4888, 0.6008], ["Ga", 0.1664, 0.8267, 0.5995], ["Ga", 0.0003, 0.9961, 0.5877], ["Ga", 0.1689, 0.335, 0.5955], ["Ga", 0.3321, 0.6628, 0.5989], ["Ga", 0.3334, 0.1603, 0.5972], ["Ga", 0.4962, 0.4953, 0.5983], ["Ga", 0.6603, 0.8253, 0.6007], ["Ga", 0.4982, 0.9925, 0.6009], ["Ga", 0.662, 0.3347, 0.5984], ["Ga", 0.8282, 0.667, 0.5963], ["Ga", 0.8403, 0.1645, 0.5981], ["N", 0.1613, 0.658, 0.5858], ["N", 0.3323, 0.9936, 0.585], ["N", 0.1678, 0.1652, 0.5839], ["N", 0.3342, 0.4986, 0.5833], ["N", 0.4997, 0.8306, 0.5844], ["N", 0.4952, 0.3291, 0.5836], ["N", 0.6607, 0.6626, 0.5837], ["N", 0.8299, 0.993, 0.5844], ["N", 0.6693, 0.1655, 0.5869], ["N", 0.8328, 0.4995, 0.5855], ["N", 0.0015, 0.8293, 0.5834], ["N", 0.9999, 0.3298, 0.5833], ["Ga", 0.1661, 0.6648, 0.5437], ["Ga", 0.3337, 0.9985, 0.5432], ["Ga", 0.1697, 0.1693, 0.5412], ["Ga", 0.3347, 0.5014, 0.5423], ["Ga", 0.4998, 0.833, 0.5433], ["Ga", 0.5001, 0.3337, 0.5424], ["Ga", 0.6651, 0.6664, 0.5426], ["Ga", 0.8294, 0.9988, 0.5418], ["Ga", 0.6661, 0.1661, 0.5439], ["Ga", 0.8337, 0.4992, 0.5433], ["Ga", 0.0007, 0.8299, 0.5413], ["Ga", 0.9997, 0.3337, 0.5423], ["N", 0.0, 0.5, 0.5291], ["N", 0.1667, 0.8333, 0.5291], ["N", 0.0, 0.0, 0.5291], ["N", 0.1667, 0.3333, 0.5291], ["N", 0.3333, 0.6667, 0.5291], ["N", 0.3333, 0.1667, 0.5291], ["N", 0.5, 0.5, 0.5291], ["N", 0.6667, 0.8333, 0.5291], ["N", 0.5, 0.0, 0.5291], ["N", 0.6667, 0.3333, 0.5291], ["N", 0.8333, 0.6667, 0.5291], ["N", 0.8333, 0.1667, 0.5291], ["Ga", 0.0, 0.5, 0.4873], ["Ga", 0.1667, 0.8333, 0.4873], ["Ga", 0.0, 0.0, 0.4873], ["Ga", 0.1667, 0.3333, 0.4873], ["Ga", 0.3333, 0.6667, 0.4873], ["Ga", 0.3333, 0.1667, 0.4873], ["Ga", 0.5, 0.5, 0.4873], ["Ga", 0.6667, 0.8333, 0.4873], ["Ga", 0.5, 0.0, 0.4873], ["Ga", 0.6667, 0.3333, 0.4873], ["Ga", 0.8333, 0.6667, 0.4873], ["Ga", 0.8333, 0.1667, 0.4873], ["N", 0.1667, 0.6667, 0.4737], ["N", 0.3333, 1.0, 0.4737], ["N", 0.1667, 0.1667, 0.4737], ["N", 0.3333, 0.5, 0.4737], ["N", 0.5, 0.8333, 0.4737], ["N", 0.5, 0.3333, 0.4737], ["N", 0.6667, 0.6667, 0.4737], ["N", 0.8333, 1.0, 0.4737], ["N", 0.6667, 0.1667, 0.4737], ["N", 0.8333, 0.5, 0.4737], ["N", 0.0, 0.8333, 0.4737], ["N", 1.0, 0.3333, 0.4737], ["Ga", 0.1667, 0.6667, 0.432], ["Ga", 0.3333, 1.0, 0.432], ["Ga", 0.1667, 0.1667, 0.432], ["Ga", 0.3333, 0.5, 0.432], ["Ga", 0.5, 0.8333, 0.432], ["Ga", 0.5, 0.3333, 0.432], ["Ga", 0.6667, 0.6667, 0.432], ["Ga", 0.8333, 1.0, 0.432], ["Ga", 0.6667, 0.1667, 0.432], ["Ga", 0.8333, 0.5, 0.432], ["Ga", 0.0, 0.8333, 0.432], ["Ga", 1.0, 0.3333, 0.432], ["N", 0.0, 0.5, 0.4183], ["N", 0.1667, 0.8333, 0.4183], ["N", 0.0, 0.0, 0.4183], ["N", 0.1667, 0.3333, 0.4183], ["N", 0.3333, 0.6667, 0.4183], ["N", 0.3333, 0.1667, 0.4183], ["N", 0.5, 0.5, 0.4183], ["N", 0.6667, 0.8333, 0.4183], ["N", 0.5, 0.0, 0.4183], ["N", 0.6667, 0.3333, 0.4183], ["N", 0.8333, 0.6667, 0.4183], ["N", 0.8333, 0.1667, 0.4183], ["Ga", 0.0, 0.5, 0.3766], ["Ga", 0.1667, 0.8333, 0.3766], ["Ga", 0.0, 0.0, 0.3766], ["Ga", 0.1667, 0.3333, 0.3766], ["Ga", 0.3333, 0.6667, 0.3766], ["Ga", 0.3333, 0.1667, 0.3766], ["Ga", 0.5, 0.5, 0.3766], ["Ga", 0.6667, 0.8333, 0.3766], ["Ga", 0.5, 0.0, 0.3766], ["Ga", 0.6667, 0.3333, 0.3766], ["Ga", 0.8333, 0.6667, 0.3766], ["Ga", 0.8333, 0.1667, 0.3766], ["N", 0.1667, 0.6667, 0.363], ["N", 0.3333, 1.0, 0.363], ["N", 0.1667, 0.1667, 0.363], ["N", 0.3333, 0.5, 0.363], ["N", 0.5, 0.8333, 0.363], ["N", 0.5, 0.3333, 0.363], ["N", 0.6667, 0.6667, 0.363], ["N", 0.8333, 1.0, 0.363], ["N", 0.6667, 0.1667, 0.363], ["N", 0.8333, 0.5, 0.363], ["N", 0.0, 0.8333, 0.363], ["N", 1.0, 0.3333, 0.363], ["H", 0.3333, 1.0, 0.3412], ["H", 0.1667, 0.1667, 0.3412], ["H", 0.3333, 0.5, 0.3412], ["H", 0.5, 0.8333, 0.3412], ["H", 0.6667, 0.6667, 0.3412], ["H", 0.6667, 0.1667, 0.3412], ["H", 0.8333, 0.5, 0.3412], ["H", 0.0, 0.8333, 0.3412], ["H", 1.0, 0.3333, 0.3412], ["Ga", 0.0049, 0.4994, 0.9999], ["Ga", 0.1706, 0.8357, 0.9996], ["Ga", 0.9965, 0.0011, 0.0009], ["Ga", 0.1627, 0.3314, 0.9981], ["Ga", 0.3326, 0.6727, 0.0098], ["Ga", 0.3288, 0.1662, 0.999], ["Ga", 0.4979, 0.5018, 0.9998], ["Ga", 0.671, 0.837, 0.9977], ["Ga", 0.501, 0.0128, 0.9964], ["Ga", 0.6676, 0.3451, 0.9978], ["Ga", 0.8418, 0.6702, 0.0028], ["Ga", 0.8311, 0.1704, 0.0003], ["N", 0.1645, 0.6681, 0.0162], ["N", 0.3345, 0.0034, 0.0133], ["N", 0.1644, 0.1687, 0.0137], ["N", 0.3297, 0.5011, 0.0137], ["N", 0.5038, 0.8414, 0.0112], ["N", 0.4952, 0.3345, 0.0127], ["N", 0.6689, 0.6692, 0.0126], ["N", 0.8302, 0.0019, 0.0139], ["N", 0.6657, 0.1747, 0.0126], ["N", 0.8379, 0.5009, 0.0142], ["N", 0.006, 0.8406, 0.0144], ["N", 0.0004, 0.3325, 0.0142], ["Ga", 0.1634, 0.6665, 0.0571], ["Ga", 0.3338, 0.0006, 0.0547], ["Ga", 0.1667, 0.1669, 0.0551], ["Ga", 0.3323, 0.497, 0.0561], ["Ga", 0.5041, 0.8382, 0.0555], ["Ga", 0.4996, 0.3326, 0.0547], ["Ga", 0.667, 0.6673, 0.0549], ["Ga", 0.8335, 0.0007, 0.0553], ["Ga", 0.6666, 0.1684, 0.0544], ["Ga", 0.8335, 0.4988, 0.0554], ["Ga", 0.0016, 0.835, 0.0557], ["Ga", 0.0003, 0.3331, 0.0553], ["N", 0.0, 0.5, 0.069], ["N", 0.1667, 0.8333, 0.069], ["N", 0.0, 0.0, 0.069], ["N", 0.1667, 0.3333, 0.069], ["N", 0.3333, 0.6667, 0.069], ["N", 0.3333, 0.1667, 0.069], ["N", 0.5, 0.5, 0.069], ["N", 0.6667, 0.8333, 0.069], ["N", 0.5, 0.0, 0.069], ["N", 0.6667, 0.3333, 0.069], ["N", 0.8333, 0.6667, 0.069], ["N", 0.8333, 0.1667, 0.069], ["Ga", 0.0, 0.5, 0.1107], ["Ga", 0.1667, 0.8333, 0.1107], ["Ga", 0.0, 0.0, 0.1107], ["Ga", 0.1667, 0.3333, 0.1107], ["Ga", 0.3333, 0.6667, 0.1107], ["Ga", 0.3333, 0.1667, 0.1107], ["Ga", 0.5, 0.5, 0.1107], ["Ga", 0.6667, 0.8333, 0.1107], ["Ga", 0.5, 0.0, 0.1107], ["Ga", 0.6667, 0.3333, 0.1107], ["Ga", 0.8333, 0.6667, 0.1107], ["Ga", 0.8333, 0.1667, 0.1107], ["N", 0.1667, 0.6667, 0.1244], ["N", 0.3333, 1.0, 0.1244], ["N", 0.1667, 0.1667, 0.1244], ["N", 0.3333, 0.5, 0.1244], ["N", 0.5, 0.8333, 0.1244], ["N", 0.5, 0.3333, 0.1244], ["N", 0.6667, 0.6667, 0.1244], ["N", 0.8333, 1.0, 0.1244], ["N", 0.6667, 0.1667, 0.1244], ["N", 0.8333, 0.5, 0.1244], ["N", 0.0, 0.8333, 0.1244], ["N", 1.0, 0.3333, 0.1244], ["Ga", 0.1667, 0.6667, 0.1661], ["Ga", 0.3333, 1.0, 0.1661], ["Ga", 0.1667, 0.1667, 0.1661], ["Ga", 0.3333, 0.5, 0.1661], ["Ga", 0.5, 0.8333, 0.1661], ["Ga", 0.5, 0.3333, 0.1661], ["Ga", 0.6667, 0.6667, 0.1661], ["Ga", 0.8333, 1.0, 0.1661], ["Ga", 0.6667, 0.1667, 0.1661], ["Ga", 0.8333, 0.5, 0.1661], ["Ga", 0.0, 0.8333, 0.1661], ["Ga", 1.0, 0.3333, 0.1661], ["N", 0.0, 0.5, 0.1797], ["N", 0.1667, 0.8333, 0.1797], ["N", 0.0, 0.0, 0.1797], ["N", 0.1667, 0.3333, 0.1797], ["N", 0.3333, 0.6667, 0.1797], ["N", 0.3333, 0.1667, 0.1797], ["N", 0.5, 0.5, 0.1797], ["N", 0.6667, 0.8333, 0.1797], ["N", 0.5, 0.0, 0.1797], ["N", 0.6667, 0.3333, 0.1797], ["N", 0.8333, 0.6667, 0.1797], ["N", 0.8333, 0.1667, 0.1797], ["Ga", 0.0, 0.5, 0.2214], ["Ga", 0.1667, 0.8333, 0.2214], ["Ga", 0.0, 0.0, 0.2214], ["Ga", 0.1667, 0.3333, 0.2214], ["Ga", 0.3333, 0.6667, 0.2214], ["Ga", 0.3333, 0.1667, 0.2214], ["Ga", 0.5, 0.5, 0.2214], ["Ga", 0.6667, 0.8333, 0.2214], ["Ga", 0.5, 0.0, 0.2214], ["Ga", 0.6667, 0.3333, 0.2214], ["Ga", 0.8333, 0.6667, 0.2214], ["Ga", 0.8333, 0.1667, 0.2214], ["N", 0.1667, 0.6667, 0.2351], ["N", 0.3333, 1.0, 0.2351], ["N", 0.1667, 0.1667, 0.2351], ["N", 0.3333, 0.5, 0.2351], ["N", 0.5, 0.8333, 0.2351], ["N", 0.5, 0.3333, 0.2351], ["N", 0.6667, 0.6667, 0.2351], ["N", 0.8333, 1.0, 0.2351], ["N", 0.6667, 0.1667, 0.2351], ["N", 0.8333, 0.5, 0.2351], ["N", 0.0, 0.8333, 0.2351], ["N", 1.0, 0.3333, 0.2351], ["H", 0.3333, 1.0, 0.2568], ["H", 0.1667, 0.1667, 0.2568], ["H", 0.3333, 0.5, 0.2568], ["H", 0.5, 0.8333, 0.2568], ["H", 0.6667, 0.6667, 0.2568], ["H", 0.6667, 0.1667, 0.2568], ["H", 0.8333, 0.5, 0.2568], ["H", 0.0, 0.8333, 0.2568], ["H", 1.0, 0.3333, 0.2568], ["La", 0.9894, 0.1301, 0.7814], ["O", 0.008, 0.1929, 0.6882], ["O", 0.4022, 0.8685, 0.8112], ["O", 0.6637, 0.5085, 0.8216], ["O", 0.697, 0.8543, 0.9581], ["La", 0.6875, 0.1822, 0.659], ["La", 0.6611, 0.2398, 0.9273], ["O", 0.22, 0.4628, 0.8991], ["O", 0.5489, 0.1847, 0.7522], ["O", 0.727, 0.1118, 0.7943], ["N", 0.1813, 0.7987, 0.961], ["O", 0.0391, 0.3624, 0.7984], ["Ti", 0.8401, 0.9223, 0.855], ["O", 0.6399, 0.9157, 0.8571], ["O", 0.7528, 0.7954, 0.8256], ["Ti", 0.8157, 0.0241, 0.9377], ["Ti", 0.6714, 0.2298, 0.7814], ["O", 0.0405, 0.7141, 0.815], ["O", 0.6763, 0.0195, 0.9133], ["O", 0.4022, 0.8405, 0.6912], ["O", 0.9806, 0.0115, 0.9604], ["O", 0.8103, 0.0039, 0.7494], ["Ti", 0.1377, 0.1477, 0.9423], ["Ti", 0.9933, 0.4105, 0.765], ["N", 0.8128, 0.4042, 0.7683], ["La", 0.3066, 0.967, 0.6725], ["O", 0.7636, 0.2897, 0.8584], ["Ti", 0.4472, 0.5061, 0.7629], ["O", 0.9811, 0.1664, 0.916], ["N", 0.4959, 0.6518, 0.6837], ["O", 0.0513, 0.6565, 0.7088], ["La", 0.3153, 0.961, 0.9258], ["Ti", 0.2743, 0.6158, 0.8753], ["La", 0.6927, 0.7596, 0.7246], ["O", 0.3194, 0.3207, 0.683], ["La", 0.3216, 0.5708, 0.9416], ["O", 0.8792, 0.681, 0.9642], ["Ti", 0.0524, 0.8121, 0.7217], ["N", 0.1509, 0.0478, 0.9087], ["N", 0.3834, 0.802, 0.8943], ["La", 0.9644, 0.2953, 0.8688], ["N", 0.4959, 0.9779, 0.6411], ["La", 0.311, 0.0934, 0.7648], ["N", 0.8066, 0.8586, 0.894], ["N", 0.3185, 0.4542, 0.7343], ["La", 0.6871, 0.6199, 0.9353], ["O", 0.3238, 0.1534, 0.6371], ["O", 0.176, 0.4668, 0.6851], ["La", 0.5947, 0.8682, 0.8015], ["La", 0.911, 0.9773, 0.6593], ["La", 0.5305, 0.0778, 0.8525], ["N", 0.9631, 0.4383, 0.6409], ["La", 0.2094, 0.1579, 0.8661], ["O", 0.8233, 0.6984, 0.6348], ["Ti", 0.1166, 0.8971, 0.8269], ["O", 0.8805, 0.1585, 0.6373], ["O", 0.5069, 0.223, 0.686], ["N", 0.0091, 0.8945, 0.858], ["O", 0.1447, 0.8174, 0.6384], ["N", 0.1644, 0.3284, 0.9568], ["La", 0.6685, 0.3926, 0.7212], ["O", 0.177, 0.3471, 0.6351], ["La", 0.277, 0.6503, 0.7208], ["Ti", 0.4457, 0.3033, 0.6583], ["Ti", 0.3496, 0.5121, 0.6624], ["O", 0.5349, 0.2115, 0.8091], ["Ti", 0.9914, 0.3283, 0.9409], ["O", 0.4841, 0.5331, 0.9616], ["Ti", 0.4932, 0.8074, 0.6584], ["O", 0.1721, 0.1552, 0.7399], ["O", 0.6285, 0.3308, 0.6372], ["N", 0.6188, 0.5335, 0.7525], ["Ti", 0.0189, 0.66, 0.9464], ["O", 0.7696, 0.2268, 0.7072], ["N", 0.833, 0.1763, 0.9593], ["O", 0.7696, 0.9642, 0.6946], ["O", 0.2337, 0.9162, 0.7325], ["O", 0.1315, 0.5909, 0.7625], ["N", 0.0361, 0.5006, 0.9597], ["Ti", 0.6483, 0.6441, 0.6582], ["O", 0.3825, 0.6184, 0.8444], ["Ti", 0.1858, 0.2963, 0.7166], ["N", 0.4922, 0.4823, 0.6396], ["Ti", 0.4986, 0.3529, 0.8161], ["O", 0.5027, 0.05, 0.9583], ["La", 0.8865, 0.546, 0.8697], ["O", 0.2863, 0.0244, 0.842], ["N", 0.9962, 0.7134, 0.9085], ["Ti", 0.5712, 0.8506, 0.8946], ["O", 0.3772, 0.345, 0.7888], ["O", 0.6821, 0.5122, 0.8918], ["N", 0.6711, 0.8267, 0.6414], ["O", 0.487, 0.6935, 0.7657], ["O", 0.9052, 0.3717, 0.91], ["La", 0.5774, 0.5954, 0.8614], ["La", 0.9513, 0.6312, 0.6629], ["O", 0.6649, 0.3916, 0.9601], ["Ti", 0.9876, 0.873, 0.8987], ["N", 0.7343, 0.6126, 0.6898], ["La", 0.8312, 0.6274, 0.7852], ["O", 0.2832, 0.1405, 0.9601], ["O", 0.5229, 0.6657, 0.9055], ["N", 0.0126, 0.2836, 0.741], ["O", 0.1089, 0.0009, 0.7973], ["N", 0.107, 0.5554, 0.8571], ["N", 0.3529, 0.6546, 0.6385], ["O", 0.4766, 0.1361, 0.8939], ["La", 0.2131, 0.6345, 0.811], ["O", 0.9123, 0.7808, 0.747], ["Ti", 0.0424, 0.3417, 0.6575], ["Ti", 0.8594, 0.1342, 0.7176], ["O", 0.0407, 0.8873, 0.6882], ["O", 0.4204, 0.3496, 0.8494], ["O", 0.9656, 0.1063, 0.8442]]}, "structure_after_r2scan": {"lattice_angstrom": [[9.567, 5.524, 0.0], [-9.567, 5.524, 0.0], [0.0, 0.0, 46.913]], "sites_fractional": [["Ga", 0.9954, 0.4888, 0.6011], ["Ga", 0.167, 0.8274, 0.5995], ["Ga", 0.001, 0.9966, 0.5878], ["Ga", 0.1694, 0.3356, 0.5958], ["Ga", 0.3327, 0.6628, 0.5995], ["Ga", 0.334, 0.1605, 0.5975], ["Ga", 0.4971, 0.4951, 0.5986], ["Ga", 0.6611, 0.8256, 0.6008], ["Ga", 0.4981, 0.9924, 0.6012], ["Ga", 0.6629, 0.3346, 0.5986], ["Ga", 0.8285, 0.6675, 0.5964], ["Ga", 0.8411, 0.165, 0.598], ["N", 0.1622, 0.6586, 0.5857], ["N", 0.3327, 0.9942, 0.5848], ["N", 0.1687, 0.1659, 0.584], ["N", 0.3351, 0.4989, 0.5835], ["N", 0.4998, 0.8305, 0.5845], ["N", 0.4959, 0.3288, 0.5837], ["N", 0.6611, 0.6626, 0.5837], ["N", 0.8307, 0.9937, 0.5842], ["N", 0.67, 0.1658, 0.5867], ["N", 0.8333, 0.4999, 0.5855], ["N", 0.0019, 0.8298, 0.5833], ["N", 0.001, 0.3304, 0.5833], ["Ga", 0.1662, 0.6647, 0.544], ["Ga", 0.3339, 0.9986, 0.5434], ["Ga", 0.1699, 0.1696, 0.5416], ["Ga", 0.3349, 0.5016, 0.5426], ["Ga", 0.4996, 0.833, 0.5436], ["Ga", 0.5001, 0.3338, 0.5427], ["Ga", 0.6649, 0.6663, 0.5428], ["Ga", 0.8294, 0.9988, 0.542], ["Ga", 0.6661, 0.1661, 0.5441], ["Ga", 0.8338, 0.4993, 0.5435], ["Ga", 0.0007, 0.8299, 0.5415], ["Ga", 0.9998, 0.3339, 0.5425], ["N", 0.0, 0.5, 0.5291], ["N", 0.1667, 0.8333, 0.5291], ["N", 0.0, 0.0, 0.5291], ["N", 0.1667, 0.3333, 0.5291], ["N", 0.3333, 0.6667, 0.5291], ["N", 0.3333, 0.1667, 0.5291], ["N", 0.5, 0.5, 0.5291], ["N", 0.6667, 0.8333, 0.5291], ["N", 0.5, 0.0, 0.5291], ["N", 0.6667, 0.3333, 0.5291], ["N", 0.8333, 0.6667, 0.5291], ["N", 0.8333, 0.1667, 0.5291], ["Ga", 0.0, 0.5, 0.4873], ["Ga", 0.1667, 0.8333, 0.4873], ["Ga", 0.0, 0.0, 0.4873], ["Ga", 0.1667, 0.3333, 0.4873], ["Ga", 0.3333, 0.6667, 0.4873], ["Ga", 0.3333, 0.1667, 0.4873], ["Ga", 0.5, 0.5, 0.4873], ["Ga", 0.6667, 0.8333, 0.4873], ["Ga", 0.5, 0.0, 0.4873], ["Ga", 0.6667, 0.3333, 0.4873], ["Ga", 0.8333, 0.6667, 0.4873], ["Ga", 0.8333, 0.1667, 0.4873], ["N", 0.1667, 0.6667, 0.4737], ["N", 0.3333, 1.0, 0.4737], ["N", 0.1667, 0.1667, 0.4737], ["N", 0.3333, 0.5, 0.4737], ["N", 0.5, 0.8333, 0.4737], ["N", 0.5, 0.3333, 0.4737], ["N", 0.6667, 0.6667, 0.4737], ["N", 0.8333, 1.0, 0.4737], ["N", 0.6667, 0.1667, 0.4737], ["N", 0.8333, 0.5, 0.4737], ["N", 0.0, 0.8333, 0.4737], ["N", 1.0, 0.3333, 0.4737], ["Ga", 0.1667, 0.6667, 0.432], ["Ga", 0.3333, 1.0, 0.432], ["Ga", 0.1667, 0.1667, 0.432], ["Ga", 0.3333, 0.5, 0.432], ["Ga", 0.5, 0.8333, 0.432], ["Ga", 0.5, 0.3333, 0.432], ["Ga", 0.6667, 0.6667, 0.432], ["Ga", 0.8333, 1.0, 0.432], ["Ga", 0.6667, 0.1667, 0.432], ["Ga", 0.8333, 0.5, 0.432], ["Ga", 0.0, 0.8333, 0.432], ["Ga", 1.0, 0.3333, 0.432], ["N", 0.0, 0.5, 0.4183], ["N", 0.1667, 0.8333, 0.4183], ["N", 0.0, 0.0, 0.4183], ["N", 0.1667, 0.3333, 0.4183], ["N", 0.3333, 0.6667, 0.4183], ["N", 0.3333, 0.1667, 0.4183], ["N", 0.5, 0.5, 0.4183], ["N", 0.6667, 0.8333, 0.4183], ["N", 0.5, 0.0, 0.4183], ["N", 0.6667, 0.3333, 0.4183], ["N", 0.8333, 0.6667, 0.4183], ["N", 0.8333, 0.1667, 0.4183], ["Ga", 0.0, 0.5, 0.3766], ["Ga", 0.1667, 0.8333, 0.3766], ["Ga", 0.0, 0.0, 0.3766], ["Ga", 0.1667, 0.3333, 0.3766], ["Ga", 0.3333, 0.6667, 0.3766], ["Ga", 0.3333, 0.1667, 0.3766], ["Ga", 0.5, 0.5, 0.3766], ["Ga", 0.6667, 0.8333, 0.3766], ["Ga", 0.5, 0.0, 0.3766], ["Ga", 0.6667, 0.3333, 0.3766], ["Ga", 0.8333, 0.6667, 0.3766], ["Ga", 0.8333, 0.1667, 0.3766], ["N", 0.1667, 0.6667, 0.363], ["N", 0.3333, 1.0, 0.363], ["N", 0.1667, 0.1667, 0.363], ["N", 0.3333, 0.5, 0.363], ["N", 0.5, 0.8333, 0.363], ["N", 0.5, 0.3333, 0.363], ["N", 0.6667, 0.6667, 0.363], ["N", 0.8333, 1.0, 0.363], ["N", 0.6667, 0.1667, 0.363], ["N", 0.8333, 0.5, 0.363], ["N", 0.0, 0.8333, 0.363], ["N", 1.0, 0.3333, 0.363], ["H", 0.3333, 1.0, 0.3412], ["H", 0.1667, 0.1667, 0.3412], ["H", 0.3333, 0.5, 0.3412], ["H", 0.5, 0.8333, 0.3412], ["H", 0.6667, 0.6667, 0.3412], ["H", 0.6667, 0.1667, 0.3412], ["H", 0.8333, 0.5, 0.3412], ["H", 0.0, 0.8333, 0.3412], ["H", 1.0, 0.3333, 0.3412], ["Ga", 0.0056, 0.4998, 0.9999], ["Ga", 0.1708, 0.8363, 0.9994], ["Ga", 0.9973, 0.002, 0.0009], ["Ga", 0.1638, 0.3322, 0.998], ["Ga", 0.3334, 0.6737, 0.0096], ["Ga", 0.3292, 0.1664, 0.9988], ["Ga", 0.4993, 0.5031, 0.9997], ["Ga", 0.6724, 0.8378, 0.9979], ["Ga", 0.5015, 0.0142, 0.9964], ["Ga", 0.668, 0.3453, 0.9976], ["Ga", 0.8422, 0.6702, 0.0028], ["Ga", 0.8312, 0.1709, 0.0002], ["N", 0.1654, 0.6691, 0.0161], ["N", 0.3348, 0.0039, 0.0134], ["N", 0.1651, 0.1692, 0.0138], ["N", 0.331, 0.5024, 0.0137], ["N", 0.5048, 0.8423, 0.0114], ["N", 0.4959, 0.3352, 0.0127], ["N", 0.6702, 0.6701, 0.0129], ["N", 0.8312, 0.0029, 0.014], ["N", 0.6663, 0.1755, 0.0128], ["N", 0.8383, 0.5013, 0.0143], ["N", 0.0061, 0.8411, 0.0143], ["N", 0.0012, 0.3328, 0.0143], ["Ga", 0.1635, 0.6666, 0.0569], ["Ga", 0.3338, 0.0008, 0.0546], ["Ga", 0.1668, 0.167, 0.055], ["Ga", 0.3323, 0.4972, 0.0559], ["Ga", 0.5043, 0.8385, 0.0552], ["Ga", 0.4995, 0.3326, 0.0545], ["Ga", 0.6672, 0.6674, 0.0548], ["Ga", 0.8336, 0.001, 0.0552], ["Ga", 0.6666, 0.1686, 0.0543], ["Ga", 0.8334, 0.4987, 0.0553], ["Ga", 0.0016, 0.8351, 0.0555], ["Ga", 0.0003, 0.333, 0.0552], ["N", 0.0, 0.5, 0.069], ["N", 0.1667, 0.8333, 0.069], ["N", 0.0, 0.0, 0.069], ["N", 0.1667, 0.3333, 0.069], ["N", 0.3333, 0.6667, 0.069], ["N", 0.3333, 0.1667, 0.069], ["N", 0.5, 0.5, 0.069], ["N", 0.6667, 0.8333, 0.069], ["N", 0.5, 0.0, 0.069], ["N", 0.6667, 0.3333, 0.069], ["N", 0.8333, 0.6667, 0.069], ["N", 0.8333, 0.1667, 0.069], ["Ga", 0.0, 0.5, 0.1107], ["Ga", 0.1667, 0.8333, 0.1107], ["Ga", 0.0, 0.0, 0.1107], ["Ga", 0.1667, 0.3333, 0.1107], ["Ga", 0.3333, 0.6667, 0.1107], ["Ga", 0.3333, 0.1667, 0.1107], ["Ga", 0.5, 0.5, 0.1107], ["Ga", 0.6667, 0.8333, 0.1107], ["Ga", 0.5, 0.0, 0.1107], ["Ga", 0.6667, 0.3333, 0.1107], ["Ga", 0.8333, 0.6667, 0.1107], ["Ga", 0.8333, 0.1667, 0.1107], ["N", 0.1667, 0.6667, 0.1244], ["N", 0.3333, 1.0, 0.1244], ["N", 0.1667, 0.1667, 0.1244], ["N", 0.3333, 0.5, 0.1244], ["N", 0.5, 0.8333, 0.1244], ["N", 0.5, 0.3333, 0.1244], ["N", 0.6667, 0.6667, 0.1244], ["N", 0.8333, 1.0, 0.1244], ["N", 0.6667, 0.1667, 0.1244], ["N", 0.8333, 0.5, 0.1244], ["N", 0.0, 0.8333, 0.1244], ["N", 1.0, 0.3333, 0.1244], ["Ga", 0.1667, 0.6667, 0.1661], ["Ga", 0.3333, 1.0, 0.1661], ["Ga", 0.1667, 0.1667, 0.1661], ["Ga", 0.3333, 0.5, 0.1661], ["Ga", 0.5, 0.8333, 0.1661], ["Ga", 0.5, 0.3333, 0.1661], ["Ga", 0.6667, 0.6667, 0.1661], ["Ga", 0.8333, 1.0, 0.1661], ["Ga", 0.6667, 0.1667, 0.1661], ["Ga", 0.8333, 0.5, 0.1661], ["Ga", 0.0, 0.8333, 0.1661], ["Ga", 1.0, 0.3333, 0.1661], ["N", 0.0, 0.5, 0.1797], ["N", 0.1667, 0.8333, 0.1797], ["N", 0.0, 0.0, 0.1797], ["N", 0.1667, 0.3333, 0.1797], ["N", 0.3333, 0.6667, 0.1797], ["N", 0.3333, 0.1667, 0.1797], ["N", 0.5, 0.5, 0.1797], ["N", 0.6667, 0.8333, 0.1797], ["N", 0.5, 0.0, 0.1797], ["N", 0.6667, 0.3333, 0.1797], ["N", 0.8333, 0.6667, 0.1797], ["N", 0.8333, 0.1667, 0.1797], ["Ga", 0.0, 0.5, 0.2214], ["Ga", 0.1667, 0.8333, 0.2214], ["Ga", 0.0, 0.0, 0.2214], ["Ga", 0.1667, 0.3333, 0.2214], ["Ga", 0.3333, 0.6667, 0.2214], ["Ga", 0.3333, 0.1667, 0.2214], ["Ga", 0.5, 0.5, 0.2214], ["Ga", 0.6667, 0.8333, 0.2214], ["Ga", 0.5, 0.0, 0.2214], ["Ga", 0.6667, 0.3333, 0.2214], ["Ga", 0.8333, 0.6667, 0.2214], ["Ga", 0.8333, 0.1667, 0.2214], ["N", 0.1667, 0.6667, 0.2351], ["N", 0.3333, 1.0, 0.2351], ["N", 0.1667, 0.1667, 0.2351], ["N", 0.3333, 0.5, 0.2351], ["N", 0.5, 0.8333, 0.2351], ["N", 0.5, 0.3333, 0.2351], ["N", 0.6667, 0.6667, 0.2351], ["N", 0.8333, 1.0, 0.2351], ["N", 0.6667, 0.1667, 0.2351], ["N", 0.8333, 0.5, 0.2351], ["N", 0.0, 0.8333, 0.2351], ["N", 1.0, 0.3333, 0.2351], ["H", 0.3333, 1.0, 0.2568], ["H", 0.1667, 0.1667, 0.2568], ["H", 0.3333, 0.5, 0.2568], ["H", 0.5, 0.8333, 0.2568], ["H", 0.6667, 0.6667, 0.2568], ["H", 0.6667, 0.1667, 0.2568], ["H", 0.8333, 0.5, 0.2568], ["H", 0.0, 0.8333, 0.2568], ["H", 1.0, 0.3333, 0.2568], ["La", 0.9893, 0.1302, 0.7818], ["O", 0.0062, 0.1916, 0.6881], ["O", 0.4009, 0.8653, 0.8104], ["O", 0.6732, 0.5152, 0.8221], ["O", 0.6994, 0.8556, 0.9585], ["La", 0.6877, 0.1811, 0.6595], ["La", 0.663, 0.243, 0.9263], ["O", 0.2194, 0.4599, 0.8985], ["O", 0.549, 0.1824, 0.752], ["O", 0.731, 0.112, 0.794], ["N", 0.1801, 0.8008, 0.9609], ["O", 0.0428, 0.3637, 0.7978], ["Ti", 0.8406, 0.9265, 0.855], ["O", 0.6404, 0.918, 0.8576], ["O", 0.7519, 0.8001, 0.8256], ["Ti", 0.815, 0.0254, 0.9379], ["Ti", 0.6725, 0.2278, 0.7811], ["O", 0.0384, 0.7106, 0.8162], ["O", 0.6745, 0.0198, 0.9141], ["O", 0.4056, 0.8439, 0.6914], ["O", 0.9816, 0.0133, 0.961], ["O", 0.8121, 0.0027, 0.7493], ["Ti", 0.1372, 0.1477, 0.9423], ["Ti", 0.9958, 0.411, 0.7646], ["N", 0.8136, 0.4027, 0.7683], ["La", 0.3074, 0.9685, 0.673], ["O", 0.7649, 0.2909, 0.8592], ["Ti", 0.4484, 0.5067, 0.7628], ["O", 0.9794, 0.1677, 0.9166], ["N", 0.4955, 0.6524, 0.6833], ["O", 0.0531, 0.6598, 0.7083], ["La", 0.3159, 0.9617, 0.9254], ["Ti", 0.2755, 0.6148, 0.875], ["La", 0.6946, 0.7602, 0.7252], ["O", 0.3211, 0.3226, 0.6826], ["La", 0.3223, 0.5694, 0.9409], ["O", 0.8798, 0.6789, 0.9644], ["Ti", 0.0548, 0.8157, 0.7214], ["N", 0.1508, 0.0502, 0.9086], ["N", 0.3836, 0.8018, 0.8948], ["La", 0.9671, 0.2974, 0.8695], ["N", 0.4956, 0.9778, 0.6411], ["La", 0.3119, 0.0936, 0.7655], ["N", 0.8074, 0.8632, 0.8947], ["N", 0.3207, 0.4557, 0.734], ["La", 0.6898, 0.6227, 0.9346], ["O", 0.3246, 0.1536, 0.6371], ["O", 0.1762, 0.463, 0.6857], ["La", 0.5963, 0.8688, 0.8012], ["La", 0.9092, 0.9758, 0.6596], ["La", 0.5331, 0.0811, 0.8527], ["N", 0.9652, 0.44, 0.6411], ["La", 0.2154, 0.1614, 0.8658], ["O", 0.823, 0.7011, 0.6346], ["Ti", 0.1143, 0.8954, 0.8271], ["O", 0.8811, 0.1598, 0.6369], ["O", 0.507, 0.222, 0.6859], ["N", 0.0064, 0.8948, 0.858], ["O", 0.1453, 0.82, 0.6381], ["N", 0.1643, 0.3287, 0.9569], ["La", 0.6698, 0.3903, 0.721], ["O", 0.1777, 0.3483, 0.6351], ["La", 0.2796, 0.6523, 0.7206], ["Ti", 0.4467, 0.3042, 0.6584], ["Ti", 0.3489, 0.5111, 0.6627], ["O", 0.5368, 0.2126, 0.8087], ["Ti", 0.9912, 0.3298, 0.9412], ["O", 0.4872, 0.5376, 0.9619], ["Ti", 0.4923, 0.8077, 0.6584], ["O", 0.1775, 0.1593, 0.7402], ["O", 0.6305, 0.3307, 0.6372], ["N", 0.6211, 0.5332, 0.7525], ["Ti", 0.0191, 0.6606, 0.9461], ["O", 0.7693, 0.2255, 0.707], ["N", 0.8334, 0.1789, 0.9596], ["O", 0.7678, 0.9626, 0.6945], ["O", 0.2356, 0.9187, 0.7324], ["O", 0.1317, 0.5931, 0.7622], ["N", 0.0389, 0.5028, 0.9602], ["Ti", 0.6469, 0.645, 0.6582], ["O", 0.3824, 0.6174, 0.844], ["Ti", 0.1857, 0.2978, 0.7168], ["N", 0.493, 0.4829, 0.6395], ["Ti", 0.5076, 0.3588, 0.816], ["O", 0.5023, 0.0511, 0.9585], ["La", 0.8889, 0.553, 0.8685], ["O", 0.2855, 0.0218, 0.8417], ["N", 0.9969, 0.716, 0.9085], ["Ti", 0.5713, 0.8515, 0.8948], ["O", 0.3817, 0.3525, 0.7899], ["O", 0.6855, 0.5172, 0.8917], ["N", 0.6696, 0.8278, 0.6412], ["O", 0.4879, 0.6937, 0.7655], ["O", 0.9078, 0.3755, 0.9108], ["La", 0.5796, 0.5988, 0.8609], ["La", 0.9523, 0.6348, 0.6628], ["O", 0.6667, 0.3911, 0.96], ["Ti", 0.9874, 0.876, 0.8985], ["N", 0.7331, 0.6111, 0.689], ["La", 0.8362, 0.6273, 0.7845], ["O", 0.2825, 0.1417, 0.9604], ["O", 0.5229, 0.6646, 0.9055], ["N", 0.013, 0.2826, 0.7405], ["O", 0.1063, 0.9984, 0.7975], ["N", 0.1084, 0.5561, 0.8573], ["N", 0.3491, 0.6545, 0.639], ["O", 0.4749, 0.1377, 0.8937], ["La", 0.2146, 0.6345, 0.8106], ["O", 0.913, 0.7828, 0.7464], ["Ti", 0.0419, 0.3412, 0.6576], ["Ti", 0.8592, 0.1328, 0.7177], ["O", 0.0442, 0.8905, 0.6877], ["O", 0.429, 0.35, 0.8496], ["O", 0.9667, 0.1095, 0.8441]]}, "definitions": "The barrier for holes is the channel's valence edge less the insulator's, and that for electrons is the insulator's conduction edge less the channel's. By our own rule, the glass's valence edge passes over one filled level for every 20 anions, which in oxides usually puts it 0.2 to 0.7 eV under the highest, and with nitrogen can put it further. Its conduction edge passes over up to as many empty levels that are spread over fewer than ten atoms.", "run_times": ["r²SCAN and HSE06 on the channel's crystal (4 atoms): 11 s on 16 vCPUs (Intel Xeon).", "melt, quench and vibrations of the glass with PET-MAD, 6 runs (101 atoms): 1,423 to 3,233 s each on 4 vCPUs (AMD EPYC).", "r²SCAN relaxation of the glass in the DFT code, 6 runs (101 atoms): 284 to 689 s each on 16 vCPUs (AMD EPYC, Intel Xeon).", "levels of the glass in the DFT code, once with HSE06 and twice with dielectric-dependent PBE0, 6 runs (101 atoms): 313 to 1,144 s each on 16 vCPUs (AMD EPYC, Intel Xeon).", "melt and quench of the insulator on the channel with PET-MAD, 10 runs (282 atoms): 1,027 to 2,028 s each on 16 vCPUs (AMD EPYC).", "r²SCAN relaxation of the stack in the DFT code, 10 runs (372 atoms): 540 to 810 s each on 16 vCPUs (AMD EPYC, Intel Xeon)."]}